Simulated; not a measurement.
{"formula": "Na3TmY2S6", "space_group": "C2/m", "property": "relaxed structure and formation energy", "method": {"name": "r²SCAN", "program": "our DFT code", "known_error": "On compounds of trivalent lanthanides with 4f in the core in our tests, it missed measured volumes by 1.5% and five formation enthalpies by 0.1 eV per atom on average. Its competing phases and elements may have used any of our builds. Put on one zero, their energies agreed within 0.13 meV per atom in nine of ten, but about one magnetic run in fifty ended in another state."}, "notes": ["A learned potential took the relaxation's first steps, and DFT finished it. No distortion of lower symmetry was looked for, except any that an order of spins or orbitals brings, so the crystal may be unstable against one.", "The hull is built from a list of measured and predicted phases of these elements, in the same method. Most of those were relaxed by a learned potential and then loosely by DFT, which in a few left the potential's cell as it was.", "A label such as Na1 counts that element's sites, in the structure's order.", "The formation energy is relative to bcc Na, hcp Tm (taken without spin, though weak 5d moments would lower that metal by about 25 meV per atom in r²SCAN with 4f frozen), hcp Y (ferromagnetic in r²SCAN, unlike the real metal; the moments lower that metal by about 40 meV per Y atom) and orthorhombic S₈.", "Our list of phases has no other structure of this formula, so none was compared.", "Tm is calculated as trivalent, with its 4f electrons held in the core, so their moment and levels are left out. Its PAW file is pslibrary's, regenerated with an added f projector that was set by agreement with VASP.", "Holding 4f in the core leaves false steps in formation energy from one lanthanide to the next. The energy above the hull mostly cancels these steps. A frozen 4f shell overstates the lanthanides' contraction. In our r²SCAN tests against measured cells, insulators' volumes were typically 2% too large with Pr or Nd and 1 to 2% too small with Dy to Tm, against 0.5% too large with Y, La or Lu. Tm's empty 4f level may really lie below the conduction band, and narrow the gap.", "The gap in r²SCAN is usually too narrow, unless a real 4f level lies inside it."], "values": {"formation_energy_eV_per_atom": -2.149, "energy_above_hull_meV_per_atom": 0, "band_gap_eV": 2.72, "gap_is_direct": false, "least_direct_gap_eV": 3.08, "density_g_per_cm3": 3.76, "volume_Å3_per_atom": 22.4, "magnetic_order_without_4f_moments": "none", "dimensions_of_bonding": 3, "is_polar": false, "nearest_neighbours_Å": {"Tm–S": 2.71, "Y–S": 2.74, "Na–S": 2.9}, "neighbours": {"Na1": "6 S (4 at 2.90 and 2 at 2.93 Å) [NaS₆ octahedron, angles 85 to 95°]", "Na2": "6 S (4 at 2.90 and 2 at 2.93 Å) [NaS₆ octahedron, angles 85 to 95°]", "Tm": "6 S at 2.71 Å [TmS₆ octahedron]", "Y": "6 S (2 at 2.74 and 4 at 2.75 Å) [YS₆ octahedron, angles 86 to 93°]", "S1": "1 Tm at 2.71 Å, 2 Y at 2.74 Å and 3 Na (2 at 2.90 and 1 at 2.93 Å)", "S2": "1 Tm at 2.71 Å, 2 Y at 2.75 Å and 3 Na (2 at 2.90 and 1 at 2.93 Å)"}, "shortest_distances_of_other_pairs_Å": {"Na–Na": 3.95, "Y–Y": 3.95, "Tm–Y": 3.95}, "lowest_mixture_of_other_formulas": [{"formula": "NaYS2", "space_group": "R-3m", "share_of_atoms": 0.667, "formation_energy_eV_per_atom": -2.146, "structure_is_from": "the Materials Project"}, {"formula": "NaTmS2", "space_group": "R-3m", "share_of_atoms": 0.333, "formation_energy_eV_per_atom": -2.156, "structure_is_from": "the Materials Project"}], "energy_above_that_mixture_meV_per_atom": 0}, "structure": {"cell": {"a": 6.849, "b": 11.865, "c": 6.998, "beta": 109.05}, "sites": [["Na", "2a", 0, 0, 0], ["Na", "4g", 0, 0.3331, 0], ["Tm", "2d", 0, 0.5, 0.5], ["Y", "4h", 0, 0.1666, 0.5], ["S", "4i", 0.2462, 0, 0.7271], ["S", "8j", 0.2406, 0.3352, 0.7275]], "relaxed_in": "r²SCAN", "before_relaxation": {"source": "a calculated one from the Alexandria database", "space_group": "C2/m", "cell": {"a": 6.874, "b": 11.906, "c": 7.067, "beta": 108.92}, "sites": [["Na", "2a", 0, 0, 0], ["Na", "4g", 0, 0.333, 0], ["Tm", "2d", 0, 0.5, 0.5], ["Y", "4h", 0, 0.1666, 0.5], ["S", "4i", 0.2456, 0, 0.7258], ["S", "8j", 0.2402, 0.3351, 0.7261]]}}, "notes_on_the_results": {"notes": ["Through its 6 S, each Na shares edges with 6 Na, 2 Tm and 4 Y, and corners with 2 Tm and 4 Y. Through its 6 S, Tm shares edges with 6 Na and 6 Y, and corners with 6 Na. Through its 6 S, Y shares edges with 6 Na, 3 Tm and 3 Y, and corners with 6 Na.", "No moments survive from a start with parallel spins.", "The band gap is indirect, from Γ to the zone-boundary point k = (0.5, 0.5, −0.5). The least direct gap lies at a point near k = (0, 0.86, 0.01). Here k is in the reciprocal axes of the conventional cell."]}, "run_times": {"relaxation_and_ground_state": ["The learned potential PET-OMat, first guess at the structure, which DFT may not use (12 atoms): 9 s on 4 vCPUs (AMD EPYC).", "Our DFT code, r²SCAN single point, 2 runs (12 atoms): 14 s (32 k-points, spin-polarised) and 25 s (160 k-points) on 4 vCPUs (Intel Xeon).", "Our DFT code, r²SCAN relaxation (12 atoms, 32 k-points, 6 steps): 20 s on 4 vCPUs (Intel Xeon).", "Our DFT code, r²SCAN single point with band energies, 2 runs (12 atoms, 36 k-points): 7 s (bands at 62 k-points) and 12 s (bands at 92 k-points) on 16 vCPUs (Intel Xeon).", "Our DFT code, r²SCAN single point with band energies (12 atoms, 36 k-points, bands at 30 k-points): 17 s on 4 vCPUs (Intel Xeon).", "Together these used 11 vCPU-minutes."]}}